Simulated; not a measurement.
{"formula": "Sc4SbN3", "space_group": "P6_3/mmc", "property": "Mössbauer parameters", "of": {"nucleus": "121Sb"}, "method": {"name": "r²SCAN", "program": "dft", "known_error": "In our tests its isomer shifts missed 16 measured ones by 0.5 mm/s on average, and its quadrupole couplings missed 83 measured ones of various elements, three of them Sb's, by 10% in the median."}, "notes": ["The parameters are for atoms at rest. Velocities are for the γ ray of 37.13 keV. The coupling is eQVzz, for the ground level's tabulated quadrupole moment Q of −543 mb (Stone, IAEA, INDC(NDS)-0833, 2021).", "The isomer shift is against InSb, from the density at the nucleus by a straight line that is fitted to the measured shifts of 16 sites. In our tests that line put InSb itself at +0.47 mm/s, and not at zero. How well it ranks similar crystals hasn't been tested.", "Spin–orbit coupling is left out, which can move the gradients at and beside Sb. In our tests it moved some heavy elements' by next to nothing, and Bi's in Bi₂Se₃ by over half."], "values": {"sites": {"Sb": {"isomer_shift_mm_per_s": -0.26, "quadrupole_coupling_mm_per_s": 11.81, "Vzz_1e21_V_per_m2": -26.9, "asymmetry": 0, "Vzz_axis": "along c"}}}, "structure": {"cell": {"a": 3.267, "c": 24.265}, "sites": [["Sc", "4e", 0, 0, 0.1533], ["Sc", "4f", "1/3", "2/3", 0.0511], ["Sb", "2c", "1/3", "2/3", 0.25], ["N", "2a", 0, 0, 0], ["N", "4f", "1/3", "2/3", 0.6085]], "relaxed_in": "r²SCAN", "starting_structure": "a calculated one from the Open Quantum Materials Database"}, "ground_state": {"method": "r²SCAN", "program": "dft", "energy_above_hull_meV_per_atom": 121, "magnetic_order": "none"}, "notes_on_the_results": {"notes": ["By Löwdin's projections, Sb's valence shell holds 1.64 s and 3.69 p electrons, of which the p orbital along the axis of Vzz holds 1.44 electrons, and the two across it 1.13 each on average. These counts move charge from anions to cations, so they compare only between sites with like neighbours, and to about 0.03 electron. In our tests such counts followed large changes of a gradient, but not always those of about 10%. In a few test crystals an s electron was worth about −19 mm/s of shift, and a p electron +1."]}, "run_times": {"this_property": ["r²SCAN single point with electric field gradients (16 atoms, 1,083 k-points): 10 s on 16 vCPUs (AMD EPYC).", "r²SCAN single point with electric field gradients (16 atoms, 450 k-points): 24 s on 4 vCPUs (AMD EPYC).", "r²SCAN single point (16 atoms, 450 k-points): 35 s on 4 vCPUs (AMD EPYC).", "Together these used 6.6 vCPU-minutes."]}}